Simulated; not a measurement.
{"formula": "CaRh2GeSi", "space_group": "P4/nmm", "property": "Bader charges", "method": {"name": "r²SCAN, with Bader's analysis of the density", "program": "our DFT code", "known_error": "In our tests on over 100 crystals, our DFT code's and VASP's mean charges of an element differed by 0.01 e in the median, and by about 0.3 e at most, in perchlorates, where our DFT code's match a calculation with all the electrons."}, "notes": ["Sites are numbered by element in the order of the structure's list, and are given only where an element's atoms differ by 0.05 e or more.", "A Bader charge is not an oxidation state: in a salt it's usually smaller, and in an alloy it also counts how the atoms share the space.", "Our own script averages the atoms' charges, and gives any maximum of the density on a bond between two like atoms of a non-metal or metalloid to those atoms.", "Electrons between the atoms, as in an electride, count as an atom's unless the density has a maximum there."], "structure": {"origin_choice": 2, "cell": {"a": 4.183, "c": 9.791}, "sites": [["Ca", "2c", 0.25, 0.25, 0.2499], ["Rh", "2a", 0.75, 0.25, 0], ["Rh", "2c", 0.25, 0.25, 0.6374], ["Ge", "2b", 0.75, 0.25, 0.5], ["Si", "2c", 0.25, 0.25, 0.8786]], "relaxed_in": "r²SCAN", "starting_structure": "a calculated one from the Open Quantum Materials Database"}, "values": {"mean_charges_e": {"Ca": 1.43, "Rh": -1.06, "Ge": 0.1, "Si": 0.58}, "charges_of_unlike_sites_e": {"Rh1": -1.01, "Rh2": -1.1}, "mean_basin_volumes_Å3": {"Ca": 12.9, "Rh": 21.2, "Ge": 16.6, "Si": 13.8}}, "ground_state": {"method": "r²SCAN", "program": "our DFT code", "energy_above_hull_meV_per_atom": 73, "magnetic_order": "none"}, "notes_on_the_results": {"notes": ["The remaining notes are on the crystal's structure and ground state.", "The crystal lies 73 meV per atom above another structure of this formula, one from OQMD in space group I4mm."]}, "run_times": {"this_property": ["Our DFT code, r²SCAN single point with Bader charges (10 atoms, 576 k-points): 32 s on 4 vCPUs (Intel Xeon)."]}}